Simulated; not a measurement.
{"formula": "V6NiIr5", "space_group": "P2/m", "property": "orbital make-up of the electronic states", "method": {"name": "r²SCAN, with Löwdin's projections of the states", "program": "our DFT code", "known_error": "In our tests on 61 crystals, our DFT code and VASP agreed within 0.05 eV on a centre and 1 point on a share nine times in ten, but another choice of orbitals often changes a share by 10 to 60% of itself, and typically moves a centre by 0.1 eV, or by 0.3 for an early metal's d and 0.7 for a metal's p."}, "notes": ["Our DFT code projects the states on free atoms' orbitals, made orthogonal by Löwdin's method, and our own script averages over energy, so counts and shares are approximate.", "A shell's centre is the mean energy of the middle 80% of its filled states, over all its element's atoms, and its marks are the means around their 10% and 90% points. Its count includes its share of the bonds, so a formally empty shell has one too.", "Energies are from the Fermi level, and states are counted down to −12 eV, or −17 for V 3d. A shell may have gaps between its marks, so its centre is a mean and needn't be a level. Weight in a distant band can pull a mark far out, and the centre too.", "Densities of states are of both spins, and are converged to about 5%, except beside narrow peaks and in dips. Those at the Fermi level are averaged over about 0.1 eV, so beside a steep edge they take in its tail.", "The rest of the states lies in shells that aren't named, such as most elements' outer s, or in no orbital, as between the atoms. Most metals' empty p shells aren't projected on, so their neighbours' counts and shares take in part of that weight.", "These states are calculated without spin–orbit coupling, which would split Ir 5d.", "The remaining notes are on the crystal's structure and ground state.", "r²SCAN can give a metal moments that are too large, or that the real one lacks, and can choose the wrong order."], "values": {"filled_shells": {"V 3d": {"electrons_per_atom": 3.9, "centre_eV": -2.16, "lower_mark_eV": -5.1, "upper_mark_eV": -0.3}, "Ni 3d": {"electrons_per_atom": 8.8, "centre_eV": -2.2, "lower_mark_eV": -3.9, "upper_mark_eV": -1.0}, "Ir 5d": {"electrons_per_atom": 7.9, "centre_eV": -3.63, "lower_mark_eV": -5.6, "upper_mark_eV": -1.3}}, "states_at_the_fermi_level_per_eV_per_atom": 0.78, "mean_states_per_eV_per_atom_in_ranges_from_the_fermi_level": {"−1.5 to 0 eV": 1.04, "−0.3 to 0 eV": 0.85, "0 to 0.3 eV": 0.77, "0 to 1.5 eV": 1.07}, "shares_at_the_fermi_level_percent": {"V 3d": 67, "Ir 5d": 19, "Ni 3d": 4, "the rest": 10}, "states_at_the_fermi_level_per_eV_per_atom_of_its_element": {"V 3d": 1.05, "Ni 3d": 0.42, "Ir 5d": 0.35}}, "structure": {"cell": {"a": 4.534, "b": 5.456, "c": 6.523, "beta": 92.81}, "sites": [["V", "2i", 0, 0.2473, 0], ["V", "4o", 0.3393, 0.2474, 0.6658], ["Ni", "1d", 0.5, 0, 0], ["Ir", "1e", 0.5, 0.5, 0], ["Ir", "2m", 0.1645, 0, 0.3252], ["Ir", "2n", 0.1674, 0.5, 0.3339]], "relaxed_in": "r²SCAN", "starting_structure": "a calculated one from the Alexandria database"}, "ground_state": {"method": "r²SCAN", "program": "our DFT code", "energy_above_hull_meV_per_atom": 54, "magnetic_order": "antiferromagnetic"}, "notes_on_the_results": {"notes": ["Within 1.5 eV of the Fermi level the density of states, per eV and atom and averaged over about 0.1 eV, is highest (1.48) at +1.20 eV. Within 1.5 eV of the Fermi level it is lowest (0.76) at +0.15 eV."]}, "run_times": {"this_property": ["Our DFT code, r²SCAN single point with density of states (24 atoms, 192 k-points, 900-point k-mesh for the density of states, spin-polarised): 3.6 min on 16 vCPUs (AMD EPYC)."]}}